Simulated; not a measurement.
{"formula": "Sb2(HPO3)3", "space_group": "P-1", "property": "relaxed structure and formation energy", "method": {"name": "r²SCAN", "program": "dft", "known_error": "On oxides and halides in our tests, it missed measured formation enthalpies by 0.07 eV per atom and volumes by 1% on average. Its competing phases and elements may have used any of our builds. Put on one zero, their energies agreed within 0.13 meV per atom in nine of ten, but about one magnetic run in fifty ended in another state."}, "notes": ["A learned potential took the relaxation's first steps, and DFT finished it. No distortion of lower symmetry was looked for, except any that an order of spins or orbitals brings, so the crystal may be unstable against one.", "The values with spin–orbit coupling rest on a further run, with no atom moved. All the others leave it out.", "The hull is built from a list of measured and predicted phases of these elements, in the same method. Most of those were relaxed by a learned potential and then loosely by DFT, which in a few left the potential's cell as it was.", "A label such as Sb1 counts that element's sites, in the structure's order.", "Our list of phases has no other structure of this formula, so none was compared.", "The gap in r²SCAN is typically 20 to 30% too narrow, by our tests."], "values": {"formation_energy_eV_per_atom": -1.611, "energy_above_hull_meV_per_atom": 48, "cohesive_energy_eV_per_atom": 4.42, "band_gap_eV": 4.45, "gap_is_direct": false, "least_direct_gap_eV": 4.55, "density_g_per_cm3": 3.31, "volume_Å3_per_atom": 14.28, "magnetic_order": "none", "formation_energy_with_spin_orbit_eV_per_atom": -1.605, "band_gap_with_spin_orbit_eV": 4.41, "least_direct_gap_with_spin_orbit_eV": 4.5, "dimensions_of_bonding": 3, "is_polar": false, "nearest_neighbours_Å": {"H–P": 1.39, "P–O": 1.52, "Sb–O": 2.0}, "neighbours": {"Sb1": "4 O at 2.00 to 2.22 Å [SbO₄, all to one side, with angles of 79 to 158°; 1 more O at 2.90 Å]", "Sb2": "5 O at 2.01 to 2.36 Å", "H1, H2 and H3": "1 P at 1.39 to 1.40 Å", "P1, P2 and P3": "1 H at 1.39 to 1.40 Å and 3 O at 1.52 to 1.55 Å", "O1, O2, O3, O4, O5, O6, O7 and O9": "1 P at 1.52 to 1.55 Å and 1 Sb at 2.00 to 2.22 Å (P–O–Sb 130 to 141°)", "O8": "1 P at 1.52 Å and 1 Sb at 2.36 Å (P–O–Sb 122°)"}, "lowest_mixture_of_other_formulas": [{"formula": "HPO3", "space_group": "Pbcm", "share_of_atoms": 0.882, "formation_energy_eV_per_atom": -1.88, "structure_is_from": "our own calculations"}, {"formula": "Sb", "share_of_atoms": 0.118}], "energy_above_that_mixture_meV_per_atom": 48}, "measured": ["Measured at an unlisted temperature: a = 7.220 Å, b = 8.353 Å, c = 9.182 Å, α = 66.47°, β = 79.52° and γ = 68.21° (Loub and Paulus, Acta Crystallographica B 37, 1106, 1981; COD 2107048). The relaxed volume is 3.1% larger. In the measured cell, the relaxed fractional coordinates put every atom but H within 0.14 Å of its measured place, and every H within 0.21 Å. A measured place of H is often rough, above all where it was found with X-rays, which hardly see H and put it too near the atom that it is bonded to.", "Measured: density 3.33 g/cm³ (triclinic, single crystal).", "Measured: volume 13.85 Å³/atom (diffraction)."], "structure": {"cell": {"a": 7.391, "b": 8.386, "c": 9.212, "alpha": 66.65, "beta": 80.17, "gamma": 67.88}, "sites": [["Sb", "2i", 0.002, 0.4983, 0.2289], ["Sb", "2i", 0.319, 0.845, 0.9145], ["H", "2i", 0.1642, 0.0146, 0.2726], ["H", "2i", 0.4278, 0.1618, 0.5131], ["H", "2i", 0.494, 0.488, 0.3883], ["P", "2i", 0.2312, 0.2203, 0.5591], ["P", "2i", 0.2436, 0.1158, 0.1347], ["P", "2i", 0.4428, 0.5037, 0.7655], ["O", "2i", 0.1131, 0.2652, 0.4151], ["O", "2i", 0.1308, 0.3223, 0.0935], ["O", "2i", 0.1881, 0.0609, 0.6946], ["O", "2i", 0.1934, 0.393, 0.5945], ["O", "2i", 0.2186, 0.0664, -0.0015], ["O", "2i", 0.2163, 0.5902, 0.7634], ["O", "2i", 0.457, 0.061, 0.1762], ["O", "2i", 0.4775, 0.3772, 0.1935], ["O", "2i", 0.4901, 0.7, 0.1289]], "relaxed_in": "r²SCAN", "before_relaxation": {"source": "a measured one from the Crystallography Open Database", "space_group": "P-1", "cell": {"a": 7.22, "b": 8.353, "c": 9.182, "alpha": 66.47, "beta": 79.52, "gamma": 68.21}, "sites": [["Sb", "2i", 0.0011, 0.4922, 0.2329], ["Sb", "2i", 0.3172, 0.8438, 0.9188], ["H", "2i", 0.1654, 0.0062, 0.282], ["H", "2i", 0.4305, 0.1534, 0.5299], ["H", "2i", 0.4637, 0.4997, 0.3873], ["P", "2i", 0.2276, 0.2166, 0.5616], ["P", "2i", 0.2373, 0.1092, 0.1402], ["P", "2i", 0.4558, 0.5004, 0.7609], ["O", "2i", 0.1044, 0.2612, 0.4202], ["O", "2i", 0.1248, 0.3148, 0.0985], ["O", "2i", 0.1788, 0.0625, 0.7003], ["O", "2i", 0.1968, 0.3906, 0.5915], ["O", "2i", 0.205, 0.0584, 0.0071], ["O", "2i", 0.2261, 0.5908, 0.7574], ["O", "2i", 0.4572, 0.0566, 0.1728], ["O", "2i", 0.4576, 0.3861, 0.1964], ["O", "2i", 0.486, 0.7021, 0.1321]]}}, "notes_on_the_results": {"notes": ["Through its 4 O, Sb1 shares corners with 4 P. Through its 5 O, Sb2 shares corners with 5 P. Through its 1 H and 3 O, each P shares corners with 3 Sb.", "The formation energy is relative to rhombohedral Sb, H₂ molecules, black P (measured enthalpies usually start from red P or else from white P, which lies higher) and O₂ molecules.", "The relaxed crystal is itself among the listed phases, one from the Materials Project, and the Materials Project or the COD lists a sample in its space group.", "No moments survive from a start with parallel spins.", "The band gap is indirect, from the zone-boundary point k = (0.5, 0, 0) to a point near k = (0.5, 0.6, 0.42). The least direct gap lies at a point near k = (0.47, 0.12, 0.3). Here k is in the reciprocal axes of the conventional cell."]}, "run_times": {"relaxation_and_ground_state": ["The learned potential PET-MAD, first guess at the structure, which DFT may not use (34 atoms): 13 s on 4 vCPUs (Intel Xeon).", "r²SCAN single point, 3 runs (34 atoms): from 9 s (18 k-points) to 18 s (100 k-points) on 16 vCPUs (AMD EPYC), summing to 40 s.", "r²SCAN relaxation (34 atoms, 24 k-points, 9 steps): 23 s on 16 vCPUs (AMD EPYC).", "r²SCAN single point with band energies, 3 runs (34 atoms, 3×3×3 k-mesh): from 13 s (bands at 15 k-points) to 22 s (bands at 94 k-points) on 16 vCPUs (AMD EPYC), summing to 54 s.", "r²SCAN+SOC single point with band energies (34 atoms, 18 k-points, bands at 15 k-points): 30 s on 16 vCPUs (AMD EPYC).", "Together these used 40 vCPU-minutes."]}}